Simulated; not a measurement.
{"formula": "La2CoCuZn", "space_group": "P2_1/m", "property": "electric field gradients and quadrupole couplings", "method": {"name": "r²SCAN", "program": "dft", "known_error": "In our tests on 74 crystals, 83 quadrupole couplings of various elements lay typically 10% from the measured ones, and within 25% four times in five, though small ones can be far off."}, "notes": ["The gradients are for atoms at rest. Vzz is the tensor's principal value of largest size. A coupling is the size of eQVzz/h, for the isotope's tabulated quadrupole moment Q (Stone, IAEA, INDC(NDS)-0833, 2021). A site's number counts its element's sites in the structure's order.", "The remaining notes are on the crystal's structure and ground state.", "r²SCAN puts the magnetic metals Cr, Fe and Co too low in energy beside many of their compounds, so one that has been made can seem unstable, most of all where that element is among its competing phases."], "caution": "Some of these results are doubtful; see the notes after them.", "structure": {"cell": {"a": 7.38, "b": 4.09, "c": 7.649, "beta": 110.37}, "sites": [["La", "2e", 0.0393, 0.25, 0.2208], ["La", "2e", 0.645, 0.25, 0.3741], ["Co", "2e", 0.1057, 0.25, 0.6206], ["Cu", "2e", 0.6582, 0.25, 0.8533], ["Zn", "2e", 0.3411, 0.25, 0.9457]], "relaxed_in": "r²SCAN", "starting_structure": "a calculated one from the Alexandria database"}, "values": {"sites": {"La1": {"Vzz_1e21_V_per_m2": 7.18, "asymmetry": 0.74, "isotope": "139La", "quadrupole_coupling_size_MHz": 35.7, "highest_NQR_line_MHz": 7.21}, "La2": {"Vzz_1e21_V_per_m2": 7.47, "asymmetry": 0.89, "isotope": "139La", "quadrupole_coupling_size_MHz": 37.2, "highest_NQR_line_MHz": 7.29}, "Co": {"Vzz_1e21_V_per_m2": -6.81, "asymmetry": 0.51, "isotope": "59Co", "quadrupole_coupling_size_MHz": 69.1, "highest_NQR_line_MHz": 14.4}, "Cu": {"Vzz_1e21_V_per_m2": 3.59, "asymmetry": 0.59, "Vzz_axis": "at 80° to its shortest bond (to Zn)", "isotope": "63Cu", "quadrupole_coupling_size_MHz": 19.1, "highest_NQR_line_MHz": 10.1}, "Zn": {"Vzz_1e21_V_per_m2": -4.75, "asymmetry": 0.04, "isotope": "67Zn", "quadrupole_coupling_size_MHz": 14.0, "highest_NQR_line_MHz": 4.2}}}, "ground_state": {"method": "r²SCAN", "program": "dft", "energy_above_hull_meV_per_atom": 92, "magnetic_order": "none"}, "notes_on_the_results": {"notes": ["By Löwdin's projections, Cu's d orbitals hold 9.75 electrons, and dxy + dx²−y² − (dxz + dyz)/2 − dz² is +0.01, with z along the axis of Vzz. These counts move charge from anions to cations, so they compare only between sites with like neighbours, and to about 0.03 electron. A positive imbalance makes Vzz more positive, but uneven p orbitals, which aren't counted, often outweigh it.", "At La1, La2, Co and Zn, a coarser mesh of k-points may change the gradient by up to a quarter, or by 0.04 × 10²¹ V/m² where it is small.", "Where the asymmetry is near 1, Vzz's sign and axis say little.", "The remaining notes are on the crystal's structure and ground state.", "Started from a learned potential's guess instead, DFT relaxes the crystal into another form, with space group P2_1/m and 22.70 Å³ per atom, which is 36 meV per atom lower, and which the energy above the hull doesn't count."]}, "run_times": {"this_property": ["r²SCAN single point with electric field gradients, 2 runs (10 atoms): 37 s (896 k-points) and 64 s (1,800 k-points) on 16 vCPUs (AMD EPYC).", "r²SCAN single point (10 atoms, 384 k-points): 30 s on 16 vCPUs (AMD EPYC).", "Together these used 35 vCPU-minutes."]}}